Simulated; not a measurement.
{"formula": "La4PtPS2", "space_group": "P2/m", "property": "relaxed structure and formation energy", "method": {"name": "r²SCAN+rVV10", "program": "dft"}, "notes": ["A learned potential took the relaxation's first steps, and DFT finished it. No distortion of lower symmetry was looked for, except any that an order of spins or orbitals brings, so the crystal may be unstable against one.", "The values with spin–orbit coupling rest on a further run, with no atom moved. All the others leave it out.", "The hull is built from a list of measured and predicted phases of these elements, in the same method. Most of those were relaxed by a learned potential and then loosely by DFT, which in a few left the potential's cell as it was.", "In our tests the cohesive energies of 22 transition metals missed by 0.4 eV per atom on average, and a compound carries its elements' errors in proportion.", "The states at the Fermi level are averaged over about 0.1 eV.", "A label such as La1 counts that element's sites, in the structure's order.", "Our list of phases has no other structure of this formula, so none was compared."], "structure": {"cell": {"a": 7.322, "b": 4.177, "c": 7.346, "beta": 109.24}, "sites": [["La", "2m", 0.2495, 0, 0.7456], ["La", "2n", 0.2464, 0.5, 0.2493], ["Pt", "1a", 0, 0, 0], ["P", "1f", 0, 0.5, 0.5], ["S", "1e", 0.5, 0.5, 0], ["S", "1g", 0.5, 0, 0.5]], "relaxed_in": "r²SCAN+rVV10", "before_relaxation": {"source": "a calculated one from the Alexandria database", "space_group": "P2/m", "cell": {"a": 7.33, "b": 4.189, "c": 7.365, "beta": 109.05}, "sites": [["La", "2m", 0.2491, 0, 0.7451], ["La", "2n", 0.2485, 0.5, 0.2519], ["Pt", "1a", 0, 0, 0], ["P", "1f", 0, 0.5, 0.5], ["S", "1e", 0.5, 0.5, 0], ["S", "1g", 0.5, 0, 0.5]]}}, "values": {"formation_energy_eV_per_atom": -1.945, "energy_above_hull_meV_per_atom": 86, "cohesive_energy_eV_per_atom": 6.04, "band_gap_eV": 0.0, "states_at_fermi_level_per_eV_per_atom": 0.66, "unenhanced_sommerfeld_coefficient_mJ_per_K2_per_mol_of_atoms": 1.57, "density_g_per_cm3": 6.62, "volume_Å3_per_atom": 26.52, "magnetic_order": "none", "formation_energy_with_spin_orbit_eV_per_atom": -1.936, "band_gap_with_spin_orbit_eV": 0.0, "states_at_fermi_level_with_spin_orbit_per_eV_per_atom": 0.62, "dimensions_of_bonding": 3, "is_polar": false, "nearest_neighbours_Å": {"La–P": 2.96, "La–Pt": 2.97, "La–S": 2.97}, "neighbours": {"La1": "2 P at 2.96 Å, 3 S (1 at 2.97 and 2 at 2.99 Å) and 1 Pt at 3.01 Å", "La2": "2 Pt at 2.97 Å, 1 P at 2.97 Å and 3 S (2 at 2.99 and 1 at 3.01 Å)", "Pt": "6 La (4 at 2.97 and 2 at 3.01 Å) [octahedron]", "P": "6 La (4 at 2.96 and 2 at 2.97 Å)", "S1": "6 La (4 at 2.99 and 2 at 3.01 Å)", "S2": "6 La (2 at 2.97 and 4 at 2.99 Å)"}, "lowest_mixture_of_other_formulas": [{"formula": "La3PS2", "space_group": "Immm", "share_of_atoms": 0.75, "formation_energy_eV_per_atom": -2.296, "structure_is_from": "Alexandria"}, {"formula": "LaPt", "space_group": "Cmcm", "share_of_atoms": 0.25, "formation_energy_eV_per_atom": -1.237, "structure_is_from": "the Materials Project"}], "energy_above_that_mixture_meV_per_atom": 86}, "notes_on_the_results": {"notes": ["Through its 2 P and 3 S, La1 shares edges with 8 La, and corners with 9 La (La–P/S–La 90 to 180°). Through its 1 P and 3 S, La2 shares edges with 5 La, and corners with 10 La (La–S/P–La 89 to 180°). That count leaves out Pt.", "The formation energy is relative to double hcp La, fcc Pt, black P (measured enthalpies usually start from red P or else from white P, which lies higher) and orthorhombic S₈.", "No lower state came from starting with parallel or opposed spins."], "on_the_method": {"known_error": "On compounds with a large volume per atom in our tests, it missed measured formation enthalpies by 0.06 eV per atom and volumes by 1.7% on average. Its competing phases and elements may have used any of our builds. Put on one zero, their energies agreed within 0.13 meV per atom in nine of ten, but about one magnetic run in fifty ended in another state."}}, "run_times": {"relaxation_and_ground_state": ["The learned potential PET-MAD, first guess at the structure, which DFT may not use (8 atoms): 10 s on 4 vCPUs (AMD EPYC).", "r²SCAN+rVV10 single point, 2 runs (8 atoms): 11 s (144 k-points, light settings) and 29 s (48 k-points, spin-polarised) on 4 vCPUs (Intel Xeon).", "r²SCAN+rVV10 single point, 9 runs: from 6 s (8 atoms, 144 k-points, spin-polarised, light settings) to 21 s (16 atoms, 72 k-points, spin-polarised, light settings) on 16 vCPUs, summing to 1.8 min.", "r²SCAN+rVV10 relaxation (8 atoms, 200 k-points, 7 steps): 15 s on 16 vCPUs (AMD EPYC).", "r²SCAN+rVV10 single point with band energies (8 atoms, 240 k-points, bands at 299 k-points): 15 s on 16 vCPUs (Intel Xeon).", "r²SCAN+rVV10 single point with density of states (8 atoms, 96 k-points, 768-point k-mesh for the density of states): 14 s on 16 vCPUs (AMD EPYC).", "r²SCAN+rVV10+SOC single point with density of states (8 atoms, 96 k-points, 768-point k-mesh for the density of states): 43 s on 16 vCPUs (AMD EPYC).", "Together these used 56 vCPU-minutes."]}}